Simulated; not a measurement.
{"what": "The passage of one V atom through monolayer 1H-WSe₂ with O in place of one Se of the upper face.", "series": ["Metals through monolayer 1H-WSe₂ with O in place of one Se of the upper face (the metal changes)", "V through openings in monolayer 1H-WSe₂ (the opening changes)", "V through sheets with O in place of one chalcogen of the upper face (the sheet changes)"], "method": "Plane-wave PAW DFT in our DFT code, with a smooth cutoff about 540 eV, Gaussian smearing of 0.01 eV, a dipole correction and a search for lower electronic states at each minimum and top. Structures, and every value that names no other method, are from r²SCAN+rVV10 on Γ alone, at its own lattice constant. The values of HSE06+rVV10, rev-vdW-DF2, RPBE are single points at those structures, and not their own minima or saddles. HSE06's rVV10 has our DFT code's own fitted damping. RPBE has no dispersion. Each value under energies includes the change that r²SCAN+rVV10 gave on a Γ-centred 3×3 k-mesh. The periodic cell is neutral, with one guest, and the sheet free-standing, with no substrate, metal film or field. Energies are static, with no zero-point or thermal terms, and with collinear spin and no spin–orbit coupling.", "search": "The learned potential PET-MAD-S 1.6 proposed the structures: it dropped the atom on up to ten spots of each face (or of one, where they're alike) and put it at 16 random places in the sheet, all within 2.5 Å of the defect's middle, and relaxed 14 ways through, of which 3 had their minima relaxed in DFT. The minima and tops given here were then relaxed in r²SCAN+rVV10, with every atom free and the cell fixed, the tops by a climbing elastic band. The atom was also dropped into the widest channel in r²SCAN+rVV10 itself. The path is the lowest over all those hops, which may be joined through copies by symmetry. Hops that looked far lower than the highest weren't climbed. No path was tried on which the atom stays behind in place of one of the sheet's, so a lower route may exist.", "lab_check": "The barriers are unchecked, as we found no measured one for a metal's passage through a known opening. Against related measurements, mostly on supported sheets or bulk crystals, r²SCAN+rVV10 missed two of our marks. Taking a top under the free atom's energy plus 0.3 eV as passable, it gave 4 of 5 reported outcomes (3 of them inferred with DFT's help), but not the only one that was blocked, Au at bilayer silica. For K on graphene it gave a binding 46% (0.46 eV) stronger, and a height just over 7% lower, than those on graphite, against marks of 25% and 7%. It met our marks on 6 bond lengths in graphene's holes (1.2% off on average; 4 are EXAFS fits of N-doped carbon powders) and on adatoms' sites and magnetism (5 of 6 right, but not Co's site).", "known_errors": "The search can miss a lower path or minimum. A second one, with other random starts and twice the effort, moved 5 of 58 random cases' barriers by over 0.1 eV: one down by 0.4 eV (53%), and four up by 8 to 14%. Another learned potential led DFT to a barrier over 0.1 eV lower in 2 of 27 (by 4 to 5%), and to such a deeper minimum in 1 of 28 (by 7% of its binding). Cells about twice as large moved 10 barriers by 0.05 eV on average (1.5% of their mean, but 45% of the smallest), and their binding energies by up to 7%, though the cases that depend most on the k-mesh weren't among them. In 4 cases VASP, on the same structures, differed by up to 0.02 eV in the barrier (at most 8%) and up to 0.13 eV in the binding energy (29% of that one).", "definitions": "A minimum counts if the guest has pulled none of the sheet's atoms from its place and lies within 3.3 Å of the defect's axis, or else only where no other was found. A landing is the lowest such one that an atom dropped from that side relaxed into, which can lie within the sheet, or at which the proposed paths stopped at over 2.2 Å from the middle on that side, if the way from there has the same top. A barrier is the path's top over that landing, so it leaves out the energy to get away again afterwards. The binding energy is the free atom's and the empty sheet's, less that of the deepest minimum that counts, which needn't lie on the path. A height is over the sheet's middle plane, as that lies about the atom. The solid metal is bcc V.", "empty_sheet": {"cell": "W27Se53O1", "unstrained_lattice_constant_A": 3.299, "faces_are_alike": false, "widest_straight_channel_radius_to_the_nuclei_A": 1.84, "cell_moment_muB": {"r²SCAN+rVV10": 0.0, "HSE06+rVV10": 0.0, "rev-vdW-DF2": 0.0, "RPBE": 0.0}, "highest_filled_and_lowest_empty_level_from_the_upper_vacuum_eV": {"r²SCAN+rVV10": [-5.39, -3.72], "HSE06+rVV10": [-5.61, -3.57]}, "about": "This is the lowest form that was found from starts near the plain cut. One whose atoms have hopped to other sites could be lower.", "largest_move_as_the_opening_relaxed_A": 0.24}, "free_atom_moment_muB": {"r²SCAN+rVV10": 5.0, "HSE06+rVV10": 5.0, "rev-vdW-DF2": 5.0, "RPBE": 5.0}, "outcome": "On the way from below the atom meets a trap, out of which it has to climb about 2.0 eV in r²SCAN+rVV10, more than the barrier from that side. In r²SCAN+rVV10 the cell's moment is 5 μB at the upper landing and 1 at the top, so the barrier assumes that the spin changes freely on the way.", "energies": {"barrier_from_above_eV": {"r²SCAN+rVV10": 1.83, "HSE06+rVV10": 2.08, "rev-vdW-DF2": 1.27, "RPBE": 1.31}, "barrier_from_below_eV": {"r²SCAN+rVV10": 1.43, "HSE06+rVV10": 1.6, "rev-vdW-DF2": 0.98, "RPBE": 1.12}, "binding_energy_eV": {"r²SCAN+rVV10": 2.11, "HSE06+rVV10": 1.99, "rev-vdW-DF2": 2.34, "RPBE": 1.55}, "top_over_the_free_atom_eV": {"r²SCAN+rVV10": -0.12, "HSE06+rVV10": 0.4, "rev-vdW-DF2": -0.79, "RPBE": -0.05}, "top_over_the_deepest_minimum_eV": {"r²SCAN+rVV10": 1.98, "HSE06+rVV10": 2.39, "rev-vdW-DF2": 1.56, "RPBE": 1.5}, "deepest_minimum_over_the_solid_metal_eV": {"r²SCAN+rVV10": 2.8}, "top_over_the_solid_metal_eV": {"r²SCAN+rVV10": 4.79}, "deepest_minimum_over_an_adatom_on_the_perfect_sheet_eV": {"r²SCAN+rVV10": -0.56, "HSE06+rVV10": -0.78, "rev-vdW-DF2": -0.58, "RPBE": -0.39}, "top_over_an_adatom_on_the_perfect_sheet_eV": {"r²SCAN+rVV10": 1.42, "HSE06+rVV10": 1.62, "rev-vdW-DF2": 0.98, "RPBE": 1.1}}, "agreement": {"barrier_from_above": "The 4 functionals span 0.81 eV (44% of r²SCAN+rVV10's value), and agree on the sign.", "binding_energy": "The 4 functionals span 0.79 eV (37% of r²SCAN+rVV10's value), and agree on the sign.", "top_over_the_free_atom": "The 4 functionals span 1.19 eV (992% of r²SCAN+rVV10's value), and differ in sign."}, "rates": {"about": "log₁₀ of the passages a second of an atom at the upper landing, by Arrhenius's law with an assumed, and not calculated, attempt frequency of 10¹³ per second. It leaves out getting away on the far side, and the atom's leaving by easier ways.", "at_100_C": {"r²SCAN+rVV10": -11.7, "HSE06+rVV10": -15.1, "rev-vdW-DF2": -4.2, "RPBE": -4.7, "spread_in_decades": 10.9}, "at_400_C": {"r²SCAN+rVV10": -0.7, "HSE06+rVV10": -2.6, "rev-vdW-DF2": 3.5, "RPBE": 3.2, "spread_in_decades": 6.1}}, "landing_from_above": {"height_A": 2.79, "nearest_neighbours_A": {"O": [2.0], "Se": [2.62, 2.63], "W": [2.92]}, "guest_hirshfeld_moment_muB": 3.58, "guest_bader_charge_e": 0.79, "largest_move_of_a_sheet_atom_A": 0.07, "cell_moment_muB": {"r²SCAN+rVV10": 5.0, "HSE06+rVV10": 5.0, "rev-vdW-DF2": 5.0, "RPBE": 5.0}, "highest_filled_and_lowest_empty_level_from_the_upper_vacuum_eV": {"r²SCAN+rVV10": [-3.92, -3.65], "HSE06+rVV10": [-4.02, -3.51]}}, "landing_from_below": {"height_A": -3.03, "nearest_neighbours_A": {"Se": [2.43, 2.43, 2.43], "W": [3.0]}, "guest_hirshfeld_moment_muB": 3.4, "guest_bader_charge_e": 0.85, "largest_move_of_a_sheet_atom_A": 0.17, "cell_moment_muB": {"r²SCAN+rVV10": 5.0, "HSE06+rVV10": 5.0, "rev-vdW-DF2": 5.0, "RPBE": 5.0}, "highest_filled_and_lowest_empty_level_from_the_upper_vacuum_eV": {"r²SCAN+rVV10": [-4.4, -3.73], "HSE06+rVV10": [-4.43, -3.59]}}, "deepest_minimum": {"height_A": 2.04, "nearest_neighbours_A": {"O": [1.81], "W": [2.49, 3.26, 3.27], "Se": [2.55, 2.56]}, "guest_hirshfeld_moment_muB": 2.49, "guest_bader_charge_e": 1.06, "sheet_bonds_opened": ["O–W from 2.06 to 3.21 Å"], "largest_move_of_a_sheet_atom_A": 0.8, "cell_moment_muB": {"r²SCAN+rVV10": 3.0, "HSE06+rVV10": 3.0, "rev-vdW-DF2": 3.0, "RPBE": 3.0}, "highest_filled_and_lowest_empty_level_from_the_upper_vacuum_eV": {"r²SCAN+rVV10": [-4.38, -3.77], "HSE06+rVV10": [-4.95, -3.53]}}, "top_of_the_path": {"height_A": 1.64, "nearest_neighbours_A": {"W": [2.25, 3.04, 3.04], "Se": [2.29, 2.29]}, "guest_hirshfeld_moment_muB": 0.98, "guest_bader_charge_e": 0.94, "sheet_bonds_opened": ["Se–W from 2.55 to 3.59 Å", "Se–W from 2.55 to 3.59 Å"], "largest_move_of_a_sheet_atom_A": 0.86, "cell_moment_muB": {"r²SCAN+rVV10": 1.0, "HSE06+rVV10": 1.0, "rev-vdW-DF2": 1.0, "RPBE": 1.0}, "highest_filled_and_lowest_empty_level_from_the_upper_vacuum_eV": {"r²SCAN+rVV10": [-4.96, -4.13], "HSE06+rVV10": [-5.32, -3.82]}, "energy_of_bending_the_sheet_alone_eV": 4.81}, "lower_minimum_with_an_atom_of_the_sheet_out_of_its_place": {"under_the_deepest_that_counts_eV": 0.61, "height_A": 1.57, "from_the_axis_A": 0.78, "nearest_neighbours_A": {"O": [1.66], "W": [2.52, 2.52, 2.96], "Se": [2.64, 2.64]}, "sheet_bonds_opened": ["O–W from 2.06 to 3.42 Å", "O–W from 2.06 to 3.42 Å"]}, "path": {"about": "From above to below, in r²SCAN+rVV10, without the finer mesh. Energies count from the landing from above, and the images' include the smearing's entropy.", "steps": [{"minimum_eV": 0.0, "height_A": 2.79, "nearest_neighbours_A": {"O": [2.0], "Se": [2.62, 2.63], "W": [2.92]}}, {"hop": "climbed", "top_eV": 1.8, "images_height_A": [2.79, 2.35, 2.67, 2.09, 1.64, 1.51, 1.5, 1.78, 0.89], "images_eV": [0.0, 0.23, 0.08, 0.91, 1.8, 1.56, 0.13, -0.15, 0.38], "images_cell_moment_muB": [5.0, 3.0, 5.0, 1.0, 1.0, 1.0, 1.0, 1.0, 1.0], "its_dips_relaxed": [{"minimum_eV": 0.0, "height_A": 2.79, "nearest_neighbours_A": {"O": [2.0], "Se": [2.63, 2.63], "W": [2.92]}}, {"minimum_eV": -0.25, "height_A": 1.88, "nearest_neighbours_A": {"Se": [2.18, 2.51, 2.58], "W": [2.58, 2.63, 3.1]}}]}, {"minimum_eV": 0.38, "height_A": 0.89, "nearest_neighbours_A": {"Se": [2.24, 2.48, 2.57, 2.63], "W": [2.41, 2.43, 2.92, 3.08]}}, {"hop": "climbed", "top_eV": 1.14, "images_height_A": [0.89, 0.86, 0.67, 0.18, 0.03], "images_eV": [0.38, 0.84, 1.14, 0.36, 0.21], "images_cell_moment_muB": [1.0, 1.0, 1.0, 1.0, 1.0]}, {"minimum_eV": 0.21, "height_A": 0.03, "nearest_neighbours_A": {"W": [2.36, 2.36, 2.38], "Se": [2.48, 2.48, 2.5, 2.5, 2.51, 2.52]}}, {"hop": "climbed", "top_eV": 1.12, "images_height_A": [0.03, -0.01, -0.05, -0.03, -0.0], "images_eV": [0.21, 0.48, 0.88, 1.12, 0.74], "images_cell_moment_muB": [1.0, 1.0, 1.0, 1.0, 1.0]}, {"minimum_eV": 0.74, "height_A": -0.0, "nearest_neighbours_A": {"Se": [2.42, 2.43, 2.52, 2.55, 2.66, 2.7], "W": [2.46, 2.5, 2.66]}}, {"hop": "climbed", "top_eV": 1.51, "images_height_A": [-0.0, -0.05, -0.03, -0.21, -0.6, -0.79], "images_eV": [0.74, 0.84, 0.54, 1.51, 1.37, 0.86], "images_cell_moment_muB": [1.0, 1.0, 1.0, 1.0, 1.0, 1.0], "its_dips_relaxed": [{"minimum_eV": 0.24, "height_A": 0.09, "nearest_neighbours_A": {"W": [2.38, 2.38, 2.39], "Se": [2.45, 2.45, 2.5, 2.53, 2.55, 2.55]}}]}, {"minimum_eV": 0.86, "height_A": -0.79, "nearest_neighbours_A": {"W": [2.26, 3.2, 3.33, 3.33, 3.33], "Se": [2.34, 2.42, 2.43, 2.57]}}, {"hop": "climbed", "top_eV": 1.12, "images_height_A": [-0.79, -0.83, -1.17, -1.39, -1.51], "images_eV": [0.86, 1.12, 0.87, 0.69, 0.59], "images_cell_moment_muB": [1.0, 1.0, 1.0, 1.0, 1.0]}, {"minimum_eV": 0.59, "height_A": -1.51, "nearest_neighbours_A": {"W": [2.14], "Se": [2.34, 2.34, 2.35]}}, {"hop": "climbed", "top_eV": 1.47, "images_height_A": [-1.51, -1.67, -1.67, -1.22, -0.94], "images_eV": [0.59, 1.08, 0.96, 1.47, 1.17], "images_cell_moment_muB": [1.0, 1.0, 1.0, 1.0, 1.0], "its_dips_relaxed": [{"minimum_eV": 0.93, "height_A": -1.64, "nearest_neighbours_A": {"W": [2.28, 2.91, 2.95], "Se": [2.32, 2.34, 2.6, 2.66]}}]}, {"minimum_eV": 1.17, "height_A": -0.94, "nearest_neighbours_A": {"Se": [2.31, 2.39, 2.48, 2.66, 2.9], "W": [2.4, 2.67, 2.99, 3.33]}}, {"hop": "climbed", "top_eV": 1.48, "images_height_A": [-0.94, -1.21, -1.59, -1.79, -2.29, -2.76, -3.03], "images_eV": [1.17, 1.47, 0.96, 1.11, 1.48, 0.9, 0.41], "images_cell_moment_muB": [1.0, 1.0, 1.0, 1.0, 1.0, 5.0, 5.0], "its_dips_relaxed": [{"minimum_eV": 0.93, "height_A": -1.64, "nearest_neighbours_A": {"W": [2.28, 2.91, 2.95], "Se": [2.32, 2.34, 2.6, 2.66]}}]}, {"minimum_eV": 0.41, "height_A": -3.03, "nearest_neighbours_A": {"Se": [2.43, 2.43, 2.43], "W": [3.0]}}], "crosses_this_far_from_the_axis_A": 3.4, "higher_paths_tops_eV": [1.85, 2.01]}, "structures": {"about": "Cartesian positions in Å, from r²SCAN+rVV10, of the guest and of 24 of the sheet's atoms about its way.", "cell": [[14.846, 8.572, 0.0], [-14.846, 8.572, 0.0], [0.0, 0.0, 17.0]], "empty": ["W 3.28 -1.89 -0.03", "W 1.55 0.89 -0.09", "Se 3.20 0.01 1.63", "Se 3.30 0.01 -1.69", "W 4.93 0.96 0.00", "W -1.55 0.89 -0.09", "O 0.00 0.00 0.94", "Se 0.00 0.00 -1.90", "Se -1.61 2.77 1.63", "Se -1.66 2.85 -1.69", "W 0.00 3.79 -0.03", "Se 1.61 2.77 1.63", "Se 1.66 2.85 -1.69", "W 3.29 3.79 0.00", "Se 4.93 2.85 1.68", "Se 4.95 2.86 -1.65", "W -3.28 -1.89 -0.03", "Se -1.59 -2.78 1.63", "Se -1.64 -2.86 -1.69", "W 0.00 -1.79 -0.09", "Se 1.59 -2.78 1.63", "Se 1.64 -2.86 -1.69", "Se -3.20 0.01 1.63", "Se -3.30 0.01 -1.69"], "landing_from_above": ["V 0.86 0.48 2.71", "W 3.28 -1.90 -0.01", "W 1.57 0.90 -0.09", "Se 3.22 -0.02 1.69", "Se 3.30 0.01 -1.68", "W 4.94 0.96 0.00", "W -1.58 0.91 -0.09", "O -0.03 -0.02 0.99", "Se 0.00 0.00 -1.86", "Se -1.61 2.77 1.64", "Se -1.66 2.86 -1.70", "W -0.01 3.79 -0.01", "Se 1.59 2.80 1.69", "Se 1.66 2.85 -1.68", "W 3.30 3.80 0.00", "Se 4.94 2.85 1.68", "Se 4.96 2.86 -1.66", "W -3.28 -1.89 -0.03", "Se -1.60 -2.78 1.63", "Se -1.64 -2.87 -1.70", "W 0.00 -1.82 -0.09", "Se 1.59 -2.78 1.64", "Se 1.64 -2.86 -1.70", "Se -3.21 0.01 1.63", "Se -3.30 0.01 -1.70"], "landing_from_below": ["V 1.73 1.00 -3.19", "W 3.27 -1.92 -0.04", "W 1.54 0.89 -0.20", "Se 3.17 0.02 1.56", "Se 3.40 -0.05 -1.77", "W 4.95 0.98 -0.01", "W -1.56 0.90 -0.11", "O 0.02 0.01 0.87", "Se -0.11 -0.06 -2.01", "Se -1.60 2.76 1.62", "Se -1.68 2.85 -1.71", "W -0.03 3.79 -0.04", "Se 1.61 2.74 1.56", "Se 1.66 2.97 -1.77", "W 3.32 3.80 -0.01", "Se 4.93 2.85 1.68", "Se 4.97 2.87 -1.67", "W -3.28 -1.89 -0.02", "Se -1.58 -2.77 1.63", "Se -1.65 -2.88 -1.69", "W 0.00 -1.80 -0.11", "Se 1.59 -2.77 1.62", "Se 1.63 -2.88 -1.71", "Se -3.19 0.01 1.63", "Se -3.32 0.01 -1.69"], "deepest_minimum": ["V -0.89 0.51 2.06", "W 3.33 -1.92 -0.01", "W 1.66 0.85 0.05", "Se 3.36 -0.04 1.68", "Se 3.30 0.01 -1.66", "W 4.96 0.95 0.00", "W -1.87 1.07 -0.16", "O 0.58 -0.33 1.39", "Se -0.06 0.04 -1.61", "Se -1.68 2.90 1.66", "Se -1.66 2.97 -1.77", "W -0.02 3.80 0.00", "Se 1.60 2.78 1.70", "Se 1.64 2.79 -1.61", "W 3.28 3.78 0.04", "Se 4.95 2.84 1.68", "Se 4.93 2.86 -1.64", "W -3.31 -1.89 0.00", "Se -1.61 -2.77 1.70", "Se -1.59 -2.82 -1.61", "W 0.10 -1.86 0.05", "Se 1.71 -2.89 1.68", "Se 1.64 -2.86 -1.66", "Se -3.36 0.01 1.66", "Se -3.40 -0.05 -1.77"], "top_of_the_path": ["V 2.33 1.34 1.70", "W 3.33 -1.90 0.06", "W 1.44 0.83 -0.32", "Se 3.72 -0.42 2.18", "Se 3.37 -0.02 -1.63", "W 4.93 0.89 0.20", "W -1.59 0.88 -0.17", "O -0.05 -0.03 0.83", "Se -0.16 -0.09 -2.07", "Se -1.63 2.73 1.60", "Se -1.61 2.88 -1.69", "W 0.02 3.84 0.06", "Se 1.50 3.43 2.18", "Se 1.67 2.93 -1.63", "W 3.23 3.82 0.20", "Se 4.94 2.85 1.83", "Se 4.88 2.82 -1.46", "W -3.30 -1.90 -0.09", "Se -1.61 -2.78 1.57", "Se -1.66 -2.89 -1.76", "W -0.03 -1.81 -0.17", "Se 1.55 -2.78 1.60", "Se 1.69 -2.84 -1.69", "Se -3.22 -0.01 1.57", "Se -3.34 0.01 -1.76"]}, "notes_on_the_results": {"doubts": ["The path crosses the sheet about 3.4 Å from the defect's middle, and so beside the opening."]}, "run_times": ["relaxation with r²SCAN+rVV10 in our DFT code (3 atoms): 8 s on 8 vCPUs (AMD EPYC).", "starting structures, relaxed by the learned potential PET-MAD-S 1.6 (81 atoms): 41 s on 4 vCPUs (AMD EPYC).", "r²SCAN+rVV10 relaxations in our DFT code, with searches for lower electronic states, 42 runs (81 to 82 atoms): 166 to 5,157 s each on 16 vCPUs (AMD EPYC, AMD EPYC 9755, Intel Xeon, Intel Xeon 6975P-C, Intel Xeon Platinum 8259CL).", "a search for resting places and paths, by the learned potential PET-MAD-S 1.6 (82 atoms): 2,320 s on 8 vCPUs (AMD EPYC).", "r²SCAN+rVV10 climbing elastic band in our DFT code, with a search for lower electronic states at its top, 17 runs (82 atoms): 1,259 to 8,910 s each on 16 vCPUs (AMD EPYC, AMD EPYC 9755, Intel Xeon).", "single points in our DFT code, with searches for lower electronic states, by r²SCAN+rVV10, rev-vdW-DF2, RPBE, 6 runs (1 to 82 atoms): 98 to 1,546 s each on 16 vCPUs (AMD EPYC, AMD EPYC 9755).", "HSE06+rVV10 single point in our DFT code, started from r²SCAN+rVV10's, with searches for lower electronic states, 4 runs (82 atoms): 71 to 81 s each on one H100.", "single points in our DFT code, with searches for lower electronic states, by r²SCAN+rVV10 (81 atoms): 379 s on 16 vCPUs (AMD EPYC 9755).", "HSE06+rVV10 single point in our DFT code, started from r²SCAN+rVV10's, with searches for lower electronic states, 2 runs (1 to 81 atoms): 18 to 51 s each on one H200.", "r²SCAN+rVV10 relaxation of the solid metal in our DFT code (1 atoms): 16 s on 8 vCPUs (AMD EPYC)."]}